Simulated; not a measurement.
{"formula": "ScI2", "space_group": "P6_3mc", "property": "optical response and colour of a metal", "method": {"name": "r²SCAN+rVV10", "program": "dft", "known_error": "In our tests on 21 metals, its reflectance near 633 nm missed the measured one by 4 percentage points in the median, but by 19 to 28 in copper, TiN and AuAl₂, and in an earlier test by 38 in VN."}, "notes": ["The spectrum is that of independent particles, without local fields or spin–orbit coupling. The free electrons' damping isn't calculated, but taken as 0.1 eV. The transitions between bands are smeared by 0.1 eV, and their lifetimes, which would smooth peaks and dips, are left out.", "A reflectance is a flat surface's at normal incidence, and the colour is that of its mirror reflection in daylight. They and ε are means over polarisations. The film is free-standing and has that mean ε, and the sunlight is AM1.5G. The sphere is far smaller than the wavelength, and a value for a range is a mean over photon energy. The dip is the lowest clear local minimum from 390 to 750 nm, and its place is only rough.", "These are the figures of the magnetic order that is given, and can change much with that order. The plasma energy and colour can be far off if the moments are false. Local fields would change ε most for light polarised perpendicular to its layers.", "The lowest plasmon is taken as the first energy at which ε₁ rises through zero with an ε₂ under 2, or under 5 if that zero is sharp. The strongest peak of energy loss can lie far higher.", "The remaining notes are on the crystal's structure and ground state.", "Without a U, r²SCAN+rVV10 can turn an insulating oxide or halide with moments into a metal.", "r²SCAN+rVV10 can give a metal moments that are too large, or that the real one lacks, and can choose the wrong order."], "values": {"unscreened_plasma_energy_of_free_electrons_eV": 2.81, "least_unscreened_plasma_energy_over_polarisations_eV": 0.49, "polarisation_of_plasmon_and_onset": "across c", "lowest_plasmon_eV": 1.65, "interband_onset_eV": null, "width_of_clear_window_above_plasmon_eV": 1.53, "reflectance_percent": {"450 nm": 14, "550 nm": 10, "633 nm": 7, "650 nm": 6}, "permittivity_at_633_nm": {"ε1": 2.9, "ε2": 0.39}, "dip_in_reflectance": {"wavelength_nm": 660, "reflectance_percent": 6}, "interband_ε2": {"0.5 eV": 2.8, "0.75 eV": 0.84, "1 eV": 0.43, "1.25 eV": 0.35, "1.5 eV": 0.61, "2 eV": 0.27, "3 eV": 0.27, "5 eV": 5.2}, "colour_CIELAB": {"L*": 37, "a*": -2, "b*": -12, "C*": 12}, "sunlight_absorbed_by_an_opaque_piece_percent": 69, "daylight_through_a_10_nm_film_percent": 94, "width_of_hyperbolic_range_eV": 1.12, "absorption_of_a_small_sphere_in_water_um2_per_um3": {"400 to 700 nm": 1.7, "700 to 1350 nm": 22}, "mean_interband_ε2_from_800_to_2500_nm": 0.74}, "structure": {"cell": {"a": 4.02, "c": 14.173}, "sites": [["Sc", "2b", "1/3", "2/3", 0], ["I", "2a", 0, 0, 0.1271], ["I", "2b", "1/3", "2/3", 0.373]], "relaxed_in": "r²SCAN+rVV10", "starting_structure": "a calculated one from the Alexandria database"}, "ground_state": {"method": "r²SCAN+rVV10", "program": "dft", "energy_above_hull_meV_per_atom": 25, "magnetic_order": "ferromagnetic"}, "notes_on_the_results": {"notes": ["The free electrons' plasma energy is 2.81 eV (3.4 across c and 0.5 along c). The plasmon is given for light polarised across c, where the crystal conducts best. With the transitions between bands, the lowest plasmon lies at 1.65 eV, where that polarisation's ε₁ rises through zero and ε₂, with the free electrons' part, is 0.77. By axis, the lowest plasmons are: 1.65 eV across c and none under 8 eV (a zero at 0.11 eV is too damped) along c.", "Up to 8 eV, the mean ε₂ of the transitions between bands has local peaks of 0.63 at 1.6 eV and 6.8 at 5.7 eV. For light polarised across c, the ε₂ of the transitions between bands is already over 1 at 0.3 eV, the lowest energy that is looked at, so no onset is given. But it falls under 1 higher up. Counting only energies below 5 eV, it stays there longest from 0.71 eV, and that stretch ends at 3.18 eV. It stays under 1 from the plasmon up to 3.18 eV, which is a clear window of 1.53 eV.", "At 633 nm, by axis, ε is 1.6 + 0.41i across c and 5.6 + 0.37i along c. Depending on the polarisation, it reflects 2% across c and 17% along c, a contrast of 15 points.", "Between 0.5 and 5 eV, a small sphere of it in water absorbs with its most prominent peak at 1.25 eV, where its cross-section for each volume is 102 μm² per μm³ and ε is −3.5 + 0.88i for the polarisation that absorbs most. The sphere's plasmon needs ε₁ near −3.5 and a small ε₂.", "From 0.35 eV to 1.47 eV the crystal is hyperbolic: ε₁ is negative for one polarisation and positive for another, and in both larger in size than ε₂. The loss matters least at 0.92 eV, where ε is −11 + 1.9i across c and 5.0 + 0.70i along c. Its lower end is set by the positive ε₁, and just beyond it ε is 3.4 + 3.6i along c. Its upper end is set by the negative ε₁, and just beyond it ε is −0.93 + 0.95i across c."]}, "run_times": {"this_property": ["r²SCAN+rVV10 single point with independent-particle optics (6 atoms, 576 k-points, 110 bands, k·p interpolation between the k-points, spin-polarised): 4.2 min on 4 vCPUs (Intel Xeon)."]}}